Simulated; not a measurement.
{"formula": "Sn2Nb2O7", "space_group": "C2/m", "property": "Mössbauer parameters", "of": {"nucleus": "119Sn"}, "method": {"name": "r²SCAN", "program": "dft", "known_error": "In our tests its isomer shifts missed 27 measured ones by 0.12 mm/s on average, and its splittings were typically a quarter off, and too large for tin(II)."}, "notes": ["The parameters are for atoms at rest. Velocities are for the γ ray of 23.87 keV. The splitting has the sign of eQVzz, for the excited level's tabulated quadrupole moment Q of −132 mb (Stone, IAEA, INDC(NDS)-0833, 2021).", "The isomer shift is against CaSnO₃ or SnO₂, from the density at the nucleus by a straight line that is fitted to the measured shifts of 27 sites. How well it ranks similar crystals hasn't been tested.", "Spin–orbit coupling is left out, which can move the gradients at and beside Sn. In our tests it moved some heavy elements' by next to nothing, and Bi's in Bi₂Se₃ by over half.", "The remaining notes are on the crystal's structure and ground state.", "The gap in r²SCAN is typically 20 to 30% too narrow, by our tests."], "values": {"sites": {"Sn": {"isomer_shift_mm_per_s": 3.54, "quadrupole_splitting_mm_per_s": 1.7, "Vzz_1e21_V_per_m2": -20.4, "asymmetry": 0.18, "Vzz_axis": "along b"}}}, "structure": {"cell": {"a": 8.043, "b": 7.209, "c": 5.433, "beta": 93.94}, "sites": [["Sn", "4g", 0, 0.2641, 0], ["Nb", "4i", 0.2417, 0, 0.5007], ["O", "2c", 0, 0, 0.5], ["O", "4i", 0.3871, 0, 0.7972], ["O", "8j", 0.1977, 0.3111, 0.7021]], "relaxed_in": "r²SCAN", "starting_structure": "a calculated one from the Alexandria database"}, "ground_state": {"method": "r²SCAN", "program": "dft", "energy_above_hull_meV_per_atom": 100, "magnetic_order": "none"}, "notes_on_the_results": {"notes": ["By Löwdin's projections, Sn's valence shell holds 1.72 s and 1.33 p electrons, of which the p orbital along the axis of Vzz holds 0.59 electrons, and the two across it 0.37 each on average. These counts move charge from anions to cations, so they compare only between sites with like neighbours, and to about 0.03 electron. In our tests such counts followed large changes of a gradient, but not always those of about 10%. In a few test crystals an s electron was worth about +3.6 mm/s of shift, and a p electron −0.4."]}, "run_times": {"this_property": ["r²SCAN single point with electric field gradients (11 atoms, 250 k-points): 17 s on 4 vCPUs (AMD EPYC).", "r²SCAN single point (11 atoms, 250 k-points): 17 s on 4 vCPUs (AMD EPYC).", "Together these used 2.3 vCPU-minutes."]}}